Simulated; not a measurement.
{"formula": "CePu3P4", "space_group": "Cmmm", "property": "magnetic ground state among collinear orders", "method": {"name": "r²SCAN", "program": "dft", "known_error": "On compounds of Ce, Yb and the actinides in our tests, it told rightly whether a magnet has a net moment or is an antiferromagnet in 29 of 41, and gave moments to 30 of 43 that have no magnetic order."}, "notes": ["The moments are spins alone, and a site's is that within a sphere whose radius is about 0.4 of its atom's shortest bond.", "A label such as Pu1 counts that element's sites, in the structure's order.", "The values with spin–orbit coupling rest on a further run, with no atom moved and the spins started along c. All the others leave it out. A small change in Ce's spin doesn't show that the coupling matters little.", "The polarisation is averaged over about 0.1 eV.", "r²SCAN leaves the 4f electron of trivalent Ce at the Fermi level, which can make an insulator a metal. A partly filled 4f shell has several states in r²SCAN, and a calculation can end in one that is up to 0.1 eV per atom above the lowest.", "A partly filled 5f shell has several states in r²SCAN, and a calculation can end in one that is up to 0.1 eV per atom above the lowest, with another gap and another ranking of the magnetic orders. In our tests, r²SCAN's volumes for metals with moments on plutonium ran from 6% too small to 10% too large.", "The moments on plutonium are the spins alone, without the orbital moment, which opposes the spin and is usually as large or larger. The real moments on plutonium, and their order, may be quite different, and in many such metals they vanish. With five 5f electrons plutonium's real moment is about 1 μB at most, and with six it is zero, so a larger spin here doesn't mean a larger real moment.", "The fillings of the 5f orbitals in these states weren't compared, so some of the difference between them may not be a coupling of the spins.", "DFT can miss strong correlation in the 5f bands of plutonium, so the real states at the Fermi level may be quite different.", "r²SCAN can give a metal moments that are too large, or that the real one lacks, and can choose the wrong order.", "The moment on Ce is the spin alone, without the orbital moment, which opposes the spin and is usually larger."], "caution": "Some of these results are doubtful; see the notes after them.", "structure": {"cell": {"a": 8.151, "b": 11.556, "c": 4.069}, "sites": [["Ce", "2a", 0, 0, 0], ["Pu", "2b", 0.5, 0, 0], ["Pu", "4f", 0.25, 0.25, 0.5], ["P", "4h", 0.2537, 0, 0.5], ["P", "4i", 0, 0.2526, 0]], "relaxed_in": "r²SCAN", "starting_structure": "a calculated one from the Alexandria database"}, "values": {"magnetic_order": "ferromagnetic", "kind_of_order_is_decided_in_this_method": true, "net_moment_μB_per_formula_unit": 15.81, "magnetisation_T": 0.96, "site_moments_μB": {"Ce": 0.75, "Pu1": 4.65, "Pu2": 4.69, "P1": -0.12, "P2": -0.16}, "spin_polarisation_at_fermi_level_percent": 89, "with_spin_orbit": {"sizes_of_spin_moments_μB": {"Ce": 0.76, "Pu": 4.46, "P": 0.12}, "net_spin_moment_μB_per_formula_unit": 15.25}, "without_it_on_the_same_k_points": {"sizes_of_spin_moments_μB": {"Ce": 0.76, "Pu": 4.68, "P": 0.14}, "net_spin_moment_μB_per_formula_unit": 15.86}, "list_of_orders": [{"order": "parallel spins", "energy_meV_per_magnetic_atom": -28}, {"order": "spins opposed in all of the Pu1–Pu1 pairs at 4.07 Å, half of the Pu2–Pu2 pairs at 4.07 Å, half of the Pu1–Pu2 pairs at 4.09 Å and all of the Ce–Pu1 pairs at 4.08 Å", "energy_meV_per_magnetic_atom": -27}, {"order": "spins opposed in all of the Pu1–Pu1 pairs at 4.07 Å, half of the Pu2–Pu2 pairs at 4.07 Å, half of the Pu1–Pu2 pairs at 4.09 Å and none of the Ce–Pu1 pairs at 4.08 Å", "energy_meV_per_magnetic_atom": -26}, {"order": "spins opposed in none of the Pu1–Pu1 pairs at 4.07 Å, none of the Pu2–Pu2 pairs at 4.07 Å, all of the Pu1–Pu2 pairs at 4.09 Å and all of the Ce–Pu1 pairs at 4.08 Å", "energy_meV_per_magnetic_atom": 0}]}, "ground_state": {"method": "r²SCAN", "program": "dft", "energy_above_hull_meV_per_atom": 0}, "notes_on_the_results": {"notes": ["By their coarse meshes of k-points, the list's energies can be several meV off.", "This is the lowest state found from 17 collinear starts. The list's distances and energies, per Ce or Pu atom, are from rougher runs with fewer k-points, on the structure relaxed from parallel spins. With the two compared states relaxed and with the full k-points, the best other state (spins opposed in none of the Pu1–Pu1 pairs at 4.07 Å, half of Pu2–Pu2 at 4.07 Å, half of Pu1–Pu2 at 4.09 Å and none of Ce–Pu1 at 4.08 Å) lies 35 meV per Ce or Pu atom higher. The list leaves out further states, from −25 up.", "Spin–orbit coupling takes the ground state's density of states at the Fermi level from 0.96 to 1.31 per eV per atom. So large a change may come from a sharp peak, and is then unreliable."]}}